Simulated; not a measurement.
{"material": "Hf2Ni2Sn", "space_group": "P4_2/mnm (136)", "method": "Plane-wave PAW DFT in our DFT code, on a perfect, fully ordered crystal, which may really be disordered, or stable only at another pressure or temperature. The main method, r²SCAN, relaxed it at 0 K within its space group, and searched its primitive cell for a lower electronic or magnetic state. Its Fermi surface is in r²SCAN, PBEsol, LAK (the meta-GGA of Lebeda, Aschebrock and Kümmel), HSE06 and r²SCAN with spin–orbit coupling, all from that structure and any moments, with no further search. Spin–orbit coupling is left out unless it's named. The interpolated bands were cut into sheets at a row of energies, for a thermal mean at 295 K, and Chambers's formula was summed over the electrons' semiclassical orbits on them, without magnetic breakdown. Except in any section on phonons, the scattering isn't calculated. Every state is assumed to have either the same mean free path λ or the same relaxation time, whose size then cancels from the weak-field Hall coefficient. In r²SCAN, PBEsol, HSE06 and r²SCAN with spin–orbit coupling the sheets are the program's coarser ones, since the run with the usual ones failed. The Hall tensors for assumed scattering in r²SCAN, PBEsol, HSE06 and r²SCAN with spin–orbit coupling, at 295 K, and any bands' parts of them, come instead from further runs, in which our own code summed the weak-field limit of Chambers's formula over the sheets' triangles, with no orbits. Those sheets were cut at the usual accuracy.", "definitions": "The Hall tensor R is that of E = (R B) × J, and is negative for electrons. Its mean is a third of its trace. The Hall density is 1/|eR|, from that mean, and counts the carriers only for a single round pocket. ρλ is the resistivity times an equal path, and its mean is that of the mean conductivity. The Hall mobility is the size of the mean R over the mean resistivity, so in an anisotropic metal it mixes directions. It's left out where the anisotropy is extreme, or puts it above the mobility for every choice of axes. The ballistic conductance is per area of the named plane. x lies along a, y in the plane of a and b, and z at right angles to both.", "tests": "Our tests, as shares of a Hall tensor's largest component (or of 0.5e-10 m³/C, if that is more), for assumed scattering: in the main method, finer meshes and sheets moved about 4,000 metals' tensors at 0 K by a median 0.3%, about one in 100 by over 10%, and the worst by 56%. Our own sum over the triangles stands in for the orbits where the usual sheets failed, where ρλ differs over tenfold between directions, or where the tensors at 0 and 295 K lie very far apart. In PBEsol, VASP with BoltzTraP2 repeated 131 cells of up to 8 atoms within a median 2.5% for equal paths and 5% for equal times, though a tenth were over about 20% off, and the worst 73%. The finer settings moved the mean transverse magnetoresistance at 100 T nm by a median 0.3% of itself and up to 20%, where it's over 0.001%. HSE06's k-mesh is twice as coarse as the others', and neither it nor the phonons' meshes were tested.", "lab_check": "Our Hall coefficients missed their lab check, which was fixed beforehand for equal paths. In 15 nonmagnetic compounds at room temperature, two of them silicides and none an aluminide, the main method's differed from the measured ones by a median 59%, with one sign wrong, and 5 of 14 elements' signs were wrong too. For equal times the compounds' differed by 57%, with no sign wrong. With the phonons' own scattering they differed by 39%, with no sign wrong, in the 14 that gave a value. Most of the measurements are of films or were read off figures, and three doubtful ones were left out. Other studies of three of our worst misses, which we looked for only afterwards, differ from those used by up to tenfold and lie nearer to ours, so these figures may overstate our errors up to twofold.", "doubts": ["Some of these results are doubtful; see the notes after them."], "with_the_phonons'_scattering": "Its phonons weren't calculated, so its stability is unchecked too.", "Hall_coefficient_at_295_K_for_assumed_scattering_1e-10_m3_C": {"r²SCAN": {"equal_mean_free_paths": {"field along a": -6.4, "field along c": 10.1, "mean": -0.894}, "equal_relaxation_times": {"field along a": 1.34, "field along c": 13.7, "mean": 5.46}}, "PBEsol": {"equal_mean_free_paths": {"field along a": -6.2, "field along c": 10.1, "mean": -0.777}, "equal_relaxation_times": {"field along a": 0.738, "field along c": 9.28, "mean": 3.59}}, "LAK": {"equal_mean_free_paths": {"field along a": -5.98, "field along c": 10.8, "mean": -0.381}, "equal_relaxation_times": {"field along a": 3.96, "field along c": 20.5, "mean": 9.46}}, "HSE06": {"equal_mean_free_paths": {"field along a": -6.7, "field along c": 14.1, "mean": 0.246}, "equal_relaxation_times": {"field along a": 5.25, "field along c": 28.5, "mean": 13.0}}, "r²SCAN with spin–orbit coupling": {"equal_mean_free_paths": {"field along a": -5.53, "field along c": 10.8, "mean": -0.081}, "equal_relaxation_times": {"field along a": 1.59, "field along c": 15.2, "mean": 6.12}}}, "its_mean_for_equal_paths": {"sign": "The methods disagree on its sign.", "range_across_methods_1e-10_m3_C": 1.14, "as_percent_of_their_mean_size": 240.0, "equal_times_give_the_opposite_sign_in": ["r²SCAN", "PBEsol", "LAK", "r²SCAN with spin–orbit coupling"]}, "by_band_in_r²SCAN_for_equal_paths": {"about": "The bands near the Fermi level, upwards in energy, but for those with next to no part. Two that a screw axis sticks together on a face of the zone count as one.", "bands": [{"percent_of_the_conductivity": 1.3, "part_of_the_mean_Hall_coefficient_1e-10_m3_C": 1.07}, {"percent_of_the_conductivity": 42.1, "part_of_the_mean_Hall_coefficient_1e-10_m3_C": 9.26}, {"percent_of_the_conductivity": 56.6, "part_of_the_mean_Hall_coefficient_1e-10_m3_C": -11.2}]}, "magnetoresistance": {"about": "The rise of the resistivity in a field, in % and to no finer than 0.001, for equal paths. It depends only on the field times the path. A mean is over fields and currents along x, y and z. These values have no lab check.", "transverse_mean": {"r²SCAN": {"100 T nm": 2.5, "1000 T nm": 67.0}, "PBEsol": {"100 T nm": 2.6, "1000 T nm": 70.0}, "LAK": {"100 T nm": 2.1, "1000 T nm": 62.0}, "HSE06": {"100 T nm": 2.2, "1000 T nm": 61.0}, "r²SCAN with spin–orbit coupling": {"100 T nm": 2.6, "1000 T nm": 66.0}}, "longitudinal_mean": {"r²SCAN": {"100 T nm": 0.93, "1000 T nm": 18.0}, "PBEsol": {"100 T nm": 0.97, "1000 T nm": 18.0}, "LAK": {"100 T nm": 0.73, "1000 T nm": 17.0}, "HSE06": {"100 T nm": 0.78, "1000 T nm": 16.0}, "r²SCAN with spin–orbit coupling": {"100 T nm": 0.82, "1000 T nm": 15.0}}, "in_r²SCAN_at_100_T_nm": {"field along x": {"current along x": 1.2, "current along y": 2.1, "current along z": 4.4}, "field along y": {"current along x": 2.1, "current along y": 1.2, "current along z": 4.4}, "field along z": {"current along x": 1.0, "current along y": 1.0, "current along z": 0.47}}}, "Fermi_surface": {"r²SCAN": {"rho_lambda_1e-16_ohm_m2": {"along a": 34.6, "along c": 19.4, "mean": 27.4}, "mean_speed_1e5_m_s": 3.26, "ballistic_conductance_1e15_S_m2": {"(001)": 0.331, "(100)": 0.233, "(110)": 0.224, "(101)": 0.298, "(111)": 0.282}}, "PBEsol": {"rho_lambda_1e-16_ohm_m2": {"along a": 32.9, "along c": 18.2, "mean": 25.9}, "mean_speed_1e5_m_s": 3.17, "ballistic_conductance_1e15_S_m2": {"(001)": 0.353, "(100)": 0.245, "(110)": 0.236, "(101)": 0.315, "(111)": 0.299}}, "LAK": {"rho_lambda_1e-16_ohm_m2": {"along a": 35.3, "along c": 22.8, "mean": 29.8}, "mean_speed_1e5_m_s": 3.26, "ballistic_conductance_1e15_S_m2": {"(001)": 0.29, "(100)": 0.225, "(110)": 0.215, "(101)": 0.269, "(111)": 0.258}}, "HSE06": {"rho_lambda_1e-16_ohm_m2": {"along a": 38.0, "along c": 23.6, "mean": 31.6}, "mean_speed_1e5_m_s": 3.76, "ballistic_conductance_1e15_S_m2": {"(001)": 0.278, "(100)": 0.21, "(110)": 0.201, "(101)": 0.256, "(111)": 0.244}}, "r²SCAN with spin–orbit coupling": {"rho_lambda_1e-16_ohm_m2": {"along a": 37.3, "along c": 20.8, "mean": 29.5}, "mean_speed_1e5_m_s": 3.21, "ballistic_conductance_1e15_S_m2": {"(001)": 0.31, "(100)": 0.214, "(110)": 0.211, "(101)": 0.277, "(111)": 0.262}}}, "at_0_K": {"Hall_coefficient_1e-10_m3_C": {"r²SCAN": {"equal_mean_free_paths": {"field along a": -13.1, "field along c": 3.35, "mean": -7.63}, "equal_relaxation_times": {"field along a": -1.77, "field along c": 13.3, "mean": 3.24}}}, "largest_change_of_a_component_with_finer_meshes_and_sheets_in_r²SCAN": {"equal_mean_free_paths": {"1e-10_m3_C": 0.037, "percent_of_the_largest_component": 0.3}, "equal_relaxation_times": {"1e-10_m3_C": 0.072, "percent_of_the_largest_component": 0.5}}}, "copper_calculated_likewise": {"Hall_coefficient_at_295_K_1e-10_m3_C": {"with_the_phonons'_scattering": {"r²SCAN": -0.399, "PBEsol": -0.389, "RPBE": -0.477}, "equal_mean_free_paths": {"r²SCAN": -0.357, "PBEsol": -0.358, "LAK": -0.35, "HSE06": -0.375}, "equal_relaxation_times": {"r²SCAN": -0.452, "PBEsol": -0.453, "LAK": -0.444, "HSE06": -0.472}}, "transverse_magnetoresistance_at_100_T_nm_percent": {"r²SCAN": 0.027, "PBEsol": 0.027, "LAK": 0.027, "HSE06": 0.028}}, "structure_in_r²SCAN": {"conventional_cell": {"lengths_A": [7.0181, 7.0181, 6.7437], "angles_deg": [90.0, 90.0, 90.0]}, "primitive_vectors_A": [[7.0181, 0.0, 0.0], [0.0, 7.0181, 0.0], [0.0, 0.0, 6.7437]], "fractional_sites": [["Hf", 0.1523, 0.1523, 0.0], ["Hf", 0.8477, 0.8477, 0.0], ["Hf", 0.3477, 0.6523, 0.5], ["Hf", 0.6523, 0.3477, 0.5], ["Hf", 0.3194, 0.6806, 0.0], ["Hf", 0.6806, 0.3194, 0.0], ["Hf", 0.8194, 0.8194, 0.5], ["Hf", 0.1806, 0.1806, 0.5], ["Ni", 0.3734, 0.3734, 0.2144], ["Ni", 0.6266, 0.6266, 0.2144], ["Ni", 0.1266, 0.8734, 0.7144], ["Ni", 0.8734, 0.1266, 0.7144], ["Ni", 0.1266, 0.8734, 0.2856], ["Ni", 0.8734, 0.1266, 0.2856], ["Ni", 0.3734, 0.3734, 0.7856], ["Ni", 0.6266, 0.6266, 0.7856], ["Sn", 0.0, 0.5, 0.25], ["Sn", 0.0, 0.5, 0.75], ["Sn", 0.5, 0.0, 0.25], ["Sn", 0.5, 0.0, 0.75]]}, "notes_on_the_results": {"doubts": ["In HSE06 the program warned of a possible lower state, with a gap or unpaired spins, though true metals can get that warning too. None was searched for.", "The mean Hall coefficient's sign depends on the scattering: r²SCAN's for equal paths is the opposite of that for equal times, and so may be wrong.", "In r²SCAN its bands' parts of the mean Hall coefficient for equal paths nearly cancel, so unequal scattering could change even its sign."]}, "run_times": ["r²SCAN relaxation of the crystal, with a search for lower electronic states, in our DFT code (20 atoms): 213 s on 32 vCPUs (AMD EPYC).", "r²SCAN Fermi sheets at 295 K, with their orbits in a magnetic field, in our DFT code, in which at least one calculation stopped for want of memory: 792 s on 16 vCPUs (Intel Xeon).", "r²SCAN Fermi sheets at 295 K, with their orbits in a magnetic field, in our DFT code (20 atoms): 238 s on 16 vCPUs (Intel Xeon).", "r²SCAN Fermi sheets at 0 K, with their orbits in a magnetic field, in our DFT code, 2 runs (20 atoms): 46 to 197 s each on 16 vCPUs (AMD EPYC, Intel Xeon).", "PBEsol Fermi sheets at 295 K, with their orbits in a magnetic field, in our DFT code, in which at least one calculation stopped for want of memory: 463 s on 16 vCPUs (AMD EPYC).", "PBEsol Fermi sheets at 295 K, with their orbits in a magnetic field, in our DFT code (20 atoms): 173 s on 16 vCPUs (Intel Xeon).", "LAK Fermi sheets at 295 K, with their orbits in a magnetic field, in our DFT code (20 atoms): 1,357 s on 16 vCPUs (Intel Xeon).", "HSE06 Fermi sheets at 295 K, with their orbits in a magnetic field, in our DFT code, in which at least one calculation stopped for want of memory: 797 s on 16 vCPUs (Intel Xeon).", "HSE06 Fermi sheets at 295 K, with their orbits in a magnetic field, in our DFT code (20 atoms): 118 s on 16 vCPUs (AMD EPYC).", "r²SCAN with spin–orbit coupling Fermi sheets at 295 K, with their orbits in a magnetic field, in our DFT code, in which at least one calculation stopped for want of memory: 2,542 s on 16 vCPUs (AMD EPYC 9755).", "r²SCAN with spin–orbit coupling Fermi sheets at 295 K, with their orbits in a magnetic field, in our DFT code (20 atoms): 418 s on 16 vCPUs (Intel Xeon).", "r²SCAN Fermi sheets at 295 K, for the sum over their triangles, in our DFT code (20 atoms): 347 s on 16 vCPUs (AMD EPYC).", "PBEsol Fermi sheets at 295 K, for the sum over their triangles, in our DFT code (20 atoms): 250 s on 16 vCPUs (AMD EPYC).", "HSE06 Fermi sheets at 295 K, for the sum over their triangles, in our DFT code (20 atoms): 1,347 s on 16 vCPUs (Intel Xeon).", "r²SCAN with spin–orbit coupling Fermi sheets at 295 K, for the sum over their triangles, in our DFT code, in which at least one calculation stopped for want of memory: 578 s on 16 vCPUs (Intel Xeon).", "r²SCAN with spin–orbit coupling Fermi sheets at 295 K, for the sum over their triangles, in our DFT code (20 atoms): 817 s on 32 vCPUs (AMD EPYC)."]}